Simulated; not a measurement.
{"material": "amorphous Fe₆₃B₂₂Zr₁₅", "nominal_atomic_percent": {"B": 22.0, "Fe": 63.0, "Zr": 15.0}, "how_its_cells_were_made": "The learned potential PET-OMat-S 1.0 cooled 4 melts of about 100 atoms (starting temperature 3100 to 3300 K) at 84 to 91 K/ps, with its pressure corrected to DFT's, to 45% of their starting temperature, and then to 300 K in a few ps. VASP, in r²SCAN at one k-point, with collinear spin from a ferromagnetic start, then relaxed each glass's atoms and volume at 0 K. So fast a quench leaves more disorder than a real glass has, and the composition may really crystallise or unmix.", "cell": "Number 4 of 4. One cell's values scatter about the glass's.", "atoms_in_the_cell": {"B": 22, "Fe": 63, "Zr": 15}, "structure": {"method": "A learned potential's quench, relaxed in r²SCAN by VASP.", "cubic_cell_side_angstrom": 10.631, "positions_angstrom": {"B": [[6.7, 1.79, 6.05], [8.51, 5.41, 6.33], [7.61, 0.21, 8.91], [8.73, 6.48, 2.05], [1.52, 9.18, 7.78], [1.16, 7.16, 1.68], [1.08, 1.19, 5.39], [1.72, 5.93, 9.0], [5.74, 5.16, 8.07], [8.94, 5.0, 2.83], [5.13, 2.48, 6.27], [0.76, 1.56, 8.41], [8.98, 9.14, 6.5], [3.51, 9.7, 10.1], [0.57, 6.46, 7.75], [8.04, 2.6, 5.27], [7.77, 9.54, 5.29], [0.42, 7.75, 4.76], [4.99, 1.17, 0.74], [1.02, 10.43, 1.82], [3.14, 4.54, 0.91], [3.97, 2.84, 4.99]], "Fe": [[2.93, 1.27, 4.43], [6.92, 3.96, 6.36], [8.05, 8.67, 9.97], [7.69, 0.76, 4.42], [2.11, 6.51, 4.83], [0.0, 5.83, 5.92], [6.43, 6.71, 9.47], [3.78, 5.22, 9.24], [6.27, 4.21, 9.95], [9.45, 9.68, 8.45], [5.96, 3.13, 1.67], [0.73, 8.72, 2.99], [9.21, 4.28, 4.72], [9.59, 0.12, 2.54], [4.03, 4.1, 3.17], [6.6, 6.41, 6.55], [2.01, 5.27, 2.39], [8.58, 6.34, 10.4], [7.52, 2.42, 8.15], [4.18, 3.0, 0.17], [8.89, 7.11, 7.73], [4.56, 9.84, 1.42], [6.49, 0.55, 2.12], [4.28, 1.57, 2.61], [8.27, 0.21, 0.44], [1.79, 4.72, 7.32], [10.0, 9.89, 4.79], [0.25, 0.2, 6.99], [4.87, 3.14, 8.36], [10.27, 5.17, 8.91], [2.81, 10.18, 2.88], [2.72, 8.04, 9.18], [0.98, 1.18, 3.29], [7.9, 4.98, 8.31], [4.34, 7.79, 5.73], [2.26, 2.87, 1.96], [5.71, 0.87, 7.75], [6.51, 1.72, 10.16], [5.92, 2.71, 4.27], [2.13, 8.89, 0.87], [9.52, 8.24, 1.51], [0.07, 6.19, 3.31], [8.28, 0.54, 6.76], [4.47, 7.79, 10.61], [7.4, 5.04, 1.29], [4.07, 0.98, 9.44], [4.96, 5.5, 1.07], [7.83, 9.45, 3.17], [2.44, 6.38, 0.3], [10.52, 10.04, 0.2], [9.57, 1.23, 9.2], [9.86, 1.79, 4.75], [10.53, 5.58, 0.95], [0.12, 1.63, 0.93], [6.19, 8.07, 4.41], [2.36, 7.19, 7.08], [0.12, 8.2, 6.69], [2.6, 0.77, 0.73], [0.03, 3.62, 2.39], [4.68, 7.13, 7.98], [5.84, 9.93, 10.01], [3.88, 9.64, 7.8], [1.64, 10.57, 9.24]], "Zr": [[1.56, 3.37, 9.85], [2.78, 1.87, 7.09], [6.67, 8.92, 7.43], [4.21, 4.97, 6.07], [5.22, 10.54, 4.99], [8.69, 7.31, 4.68], [3.74, 7.42, 2.89], [6.64, 7.85, 1.52], [1.5, 3.71, 4.69], [8.94, 3.45, 10.41], [2.16, 9.47, 5.37], [6.49, 5.34, 3.71], [0.19, 7.75, 9.74], [8.25, 2.59, 2.67], [10.02, 3.14, 7.14]]}}, "density": {"method": "The volume that VASP's r²SCAN gave after the learned potential's quench.", "known_error": "Against 31 measured amorphous metals it was 3% high on average, and its root-mean-square error in a change was 9%.", "g_per_cm3": 7.08}}